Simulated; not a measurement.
{"formula": "VRuIrAl", "space_group": "F-43m", "property": "magnetic ground state among collinear orders", "method": {"name": "r²SCAN", "program": "dft", "known_error": "On metals of V to Ni other than oxides and halides in our tests, it told rightly whether a magnet has a net moment or is an antiferromagnet in 82 of 96, made strong magnets' net moments 14% too large on average, and gave moments to 13 of 22 that have no magnetic order. Its competing phases and elements may have used any of our builds. Put on one zero, their energies agreed within 0.13 meV per atom in nine of ten, but about one magnetic run in fifty ended in another state."}, "notes": ["The moments are spins alone, and a site's is that within a sphere whose radius is about 0.4 of its atom's shortest bond.", "The values with spin–orbit coupling rest on a further run, with no atom moved and the spins started along c. All the others leave it out.", "The polarisation is averaged over about 0.1 eV.", "r²SCAN can give a metal moments that are too large, or that the real one lacks, and can choose the wrong order."], "caution": "Some of these results are doubtful; see the notes after them.", "values": {"magnetic_order": "ferromagnetic", "kind_of_order_is_decided_in_this_method": false, "net_moment_μB_per_formula_unit": 1.0, "magnetisation_T": 0.22, "site_moments_μB": {"V": 1.0, "Ru": -0.08}, "spin_polarisation_at_fermi_level_percent": 100, "whole_band_gap_of_the_insulating_spin_eV": 0.51, "with_spin_orbit": {"sizes_of_spin_moments_μB": {"V": 1.0}, "net_spin_moment_μB_per_formula_unit": 1.0}, "without_it_on_the_same_k_points": {"sizes_of_spin_moments_μB": {"V": 1.0}, "net_spin_moment_μB_per_formula_unit": 1.0}, "list_of_orders": [{"order": "parallel spins", "energy_meV_per_magnetic_atom": 0}, {"order": "spins opposed in 2/3 of the V–V pairs at 4.24 Å and 1/3 at 6.00 Å", "energy_meV_per_magnetic_atom": 4.8}, {"order": "spins opposed in 7/12 of the V–V pairs at 4.24 Å and half at 6.00 Å", "energy_meV_per_magnetic_atom": 7.1}, {"order": "spins opposed in 2/3 of the V–V pairs at 4.24 Å and none at 6.00 Å", "energy_meV_per_magnetic_atom": 8.3}]}, "structure": {"cell": {"a": 5.996}, "sites": [["V", "4a", 0, 0, 0], ["Ru", "4c", 0.25, 0.25, 0.25], ["Ir", "4d", 0.75, 0.75, 0.75], ["Al", "4b", 0.5, 0.5, 0.5]], "relaxed_in": "r²SCAN", "starting_structure": "a calculated one from the Alexandria database"}, "ground_state": {"method": "r²SCAN", "program": "dft", "energy_above_hull_meV_per_atom": 43}, "notes_on_the_results": {"notes": ["By their coarse meshes of k-points, the list's energies can be several meV off.", "The magnetic order is undecided, since the lowest states are too close to rank with confidence. One of them has opposed spins and no net moment, and the values are for another.", "This is the lowest state found from six collinear starts. The list's distances and energies, per V, are from rougher runs with fewer k-points, on the structure relaxed from parallel spins. With the two compared states relaxed and with the full k-points, the best other state of short period (spins opposed in 2/3 of the pairs at 4.24 Å and none at 6.00 Å) lies 7.5 meV per V higher. An order that turns over less often, as with two layers up and two down, or unevenly, as with one spin in four, lies closer to parallel spins, at +3.9 meV per V with the full k-points, but isn't counted as the best other state. At least one more order whose period is longer than the shortest in its direction lies closer too, and isn't counted either. The list leaves out further states, from +12.4 up.", "It is a half-metal, with its gap in the minority spin."]}}